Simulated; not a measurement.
{"formula": "MgV3(SO4)6", "space_group": "P1", "property": "electric field gradients and quadrupole couplings", "method": {"name": "r²SCAN+U (U = 1 eV on V)", "program": "dft", "known_error": "In our tests on 74 crystals, none a known magnet or with a U, 83 quadrupole couplings lay typically 10% from the measured ones, but small ones can be far off, and in four salts with nearly degenerate d orbitals Fe's Mössbauer splittings were mostly 1.6 to 3 times too large."}, "notes": ["The gradients are for atoms at rest. Vzz is the tensor's principal value of largest size. A coupling is the size of eQVzz/h, for the isotope's tabulated quadrupole moment Q (Stone, IAEA, INDC(NDS)-0833, 2021). A site's number counts its element's sites in the structure's order.", "The gradients are those of the magnetic state, whose order, uneven filling of the orbitals or slight distortion can give a site a gradient or an asymmetry that the structure's symmetry forbids. Where it makes a site's atoms differ, the largest is given. An NQR line leaves out the hyperfine field of that order, which would split it.", "The remaining notes are on the crystal's structure and ground state.", "In our tests on oxides, the gap in r²SCAN with a U missed measured ones by 0.5 eV on average, and was about as often too wide as too narrow.", "r²SCAN+U can choose the wrong magnetic order, or give one to a crystal that really has none.", "With a U, an order of the d orbitals can distort a crystal far more than it really does."], "caution": "Some of these results are doubtful; see the notes after them.", "structure": {"cell": {"a": 8.205, "b": 8.207, "c": 8.84, "alpha": 62.39, "beta": 62.69, "gamma": 60.21}, "sites": [["Mg", "1a", 0, 0, 0], ["V", "1a", 0.2077, 0.2065, 0.382], ["V", "1a", 0.5083, 0.5068, 0.4736], ["V", "1a", 0.7094, 0.7181, 0.8639], ["S", "1a", 0.1038, 0.405, 0.6763], ["S", "1a", 0.3193, 0.8952, 0.1822], ["S", "1a", 0.3959, 0.8198, 0.6783], ["S", "1a", 0.6062, 0.3141, 0.1867], ["S", "1a", 0.8164, 0.1115, 0.6768], ["S", "1a", 0.8979, 0.604, 0.1798], ["O", "1a", 0.0102, 0.0773, 0.5381], ["O", "1a", 0.0259, 0.395, 0.2284], ["O", "1a", 0.0756, 0.2475, 0.8408], ["O", "1a", 0.0774, 0.3875, 0.5309], ["O", "1a", 0.1253, 0.979, 0.1642], ["O", "1a", 0.2409, 0.8328, 0.8453], ["O", "1a", 0.3113, 0.3952, 0.623], ["O", "1a", 0.347, 0.6926, 0.3145], ["O", "1a", 0.3502, 0.0164, 0.2409], ["O", "1a", 0.3773, 0.0168, 0.5429], ["O", "1a", 0.3854, 0.6916, 0.6094], ["O", "1a", 0.3973, 0.3464, 0.2326], ["O", "1a", 0.4718, 0.8777, 0.0091], ["O", "1a", 0.5922, 0.7342, 0.7015], ["O", "1a", 0.6346, 0.3285, 0.3368], ["O", "1a", 0.6522, 0.4708, 0.0229], ["O", "1a", 0.6852, 0.3223, 0.6179], ["O", "1a", 0.6982, 0.6303, 0.3171], ["O", "1a", 0.7294, 0.9826, 0.6941], ["O", "1a", 0.735, 0.1212, 0.1676], ["O", "1a", 0.8345, 0.0783, 0.845], ["O", "1a", 0.8749, 0.6556, 0.0053], ["O", "1a", 0.9708, 0.6013, 0.6955], ["O", "1a", 0.9728, 0.7336, 0.1733]], "relaxed_in": "r²SCAN+U (U = 1 eV on V)", "starting_structure": "a guess, made by putting other elements into another crystal's structure, and relaxing or resizing it with learned potentials"}, "values": {"sites": {"Mg": {"Vzz_1e21_V_per_m2": -0.38, "asymmetry": 0.92, "isotope": "25Mg", "quadrupole_coupling_size_MHz": 1.85, "highest_NQR_line_MHz": 0.495}, "V1": {"Vzz_1e21_V_per_m2": 7.81, "asymmetry": 0.2, "Vzz_axis": "at 55° to its shortest bond (to O)", "isotope": "51V", "quadrupole_coupling_size_MHz": 9.82, "highest_NQR_line_MHz": 2.1}, "V2": {"Vzz_1e21_V_per_m2": 9.26, "asymmetry": 0.34, "Vzz_axis": "at 33° to its shortest bond (to O)", "isotope": "51V", "quadrupole_coupling_size_MHz": 11.6, "highest_NQR_line_MHz": 2.46}, "V3": {"Vzz_1e21_V_per_m2": 6.8, "asymmetry": 0.92, "Vzz_axis": "at 51° to its shortest bond (to O)", "isotope": "51V", "quadrupole_coupling_size_MHz": 8.56, "highest_NQR_line_MHz": 1.67}, "S1": {"Vzz_1e21_V_per_m2": 3.19, "asymmetry": 0.26, "isotope": "33S", "quadrupole_coupling_size_MHz": 5.35, "highest_NQR_line_MHz": 2.7}, "S2": {"Vzz_1e21_V_per_m2": -2.63, "asymmetry": 0.85, "isotope": "33S", "quadrupole_coupling_size_MHz": 4.42, "highest_NQR_line_MHz": 2.46}, "S3": {"Vzz_1e21_V_per_m2": 2.19, "asymmetry": 0.64, "isotope": "33S", "quadrupole_coupling_size_MHz": 3.67, "highest_NQR_line_MHz": 1.95}, "S4": {"Vzz_1e21_V_per_m2": 2.79, "asymmetry": 0.99, "isotope": "33S", "quadrupole_coupling_size_MHz": 4.69, "highest_NQR_line_MHz": 2.7}, "S5": {"Vzz_1e21_V_per_m2": 2.27, "asymmetry": 0.53, "isotope": "33S", "quadrupole_coupling_size_MHz": 3.81, "highest_NQR_line_MHz": 1.99}, "S6": {"Vzz_1e21_V_per_m2": 3.14, "asymmetry": 0.87, "isotope": "33S", "quadrupole_coupling_size_MHz": 5.28, "highest_NQR_line_MHz": 2.95}, "O1": {"Vzz_1e21_V_per_m2": 14.2, "asymmetry": 0.13, "isotope": "17O", "quadrupole_coupling_size_MHz": 8.78, "highest_NQR_line_MHz": 2.63}, "O2": {"Vzz_1e21_V_per_m2": 14.2, "asymmetry": 0.11, "isotope": "17O", "quadrupole_coupling_size_MHz": 8.76, "highest_NQR_line_MHz": 2.62}, "O3": {"Vzz_1e21_V_per_m2": 13.4, "asymmetry": 0.04, "isotope": "17O", "quadrupole_coupling_size_MHz": 8.32, "highest_NQR_line_MHz": 2.5}, "O4": {"Vzz_1e21_V_per_m2": 14.2, "asymmetry": 0.12, "isotope": "17O", "quadrupole_coupling_size_MHz": 8.8, "highest_NQR_line_MHz": 2.63}, "O5": {"Vzz_1e21_V_per_m2": 13.1, "asymmetry": 0.1, "isotope": "17O", "quadrupole_coupling_size_MHz": 8.12, "highest_NQR_line_MHz": 2.43}, "O6": {"Vzz_1e21_V_per_m2": 13.5, "asymmetry": 0.03, "isotope": "17O", "quadrupole_coupling_size_MHz": 8.36, "highest_NQR_line_MHz": 2.51}, "O7": {"Vzz_1e21_V_per_m2": 14.5, "asymmetry": 0.03, "isotope": "17O", "quadrupole_coupling_size_MHz": 8.97, "highest_NQR_line_MHz": 2.69}, "O8": {"Vzz_1e21_V_per_m2": 14.2, "asymmetry": 0.15, "isotope": "17O", "quadrupole_coupling_size_MHz": 8.8, "highest_NQR_line_MHz": 2.63}, "O9": {"Vzz_1e21_V_per_m2": 14.3, "asymmetry": 0.1, "isotope": "17O", "quadrupole_coupling_size_MHz": 8.85, "highest_NQR_line_MHz": 2.65}, "O10": {"Vzz_1e21_V_per_m2": 14.2, "asymmetry": 0.15, "isotope": "17O", "quadrupole_coupling_size_MHz": 8.8, "highest_NQR_line_MHz": 2.63}, "O11": {"Vzz_1e21_V_per_m2": 14.9, "asymmetry": 0.13, "isotope": "17O", "quadrupole_coupling_size_MHz": 9.21, "highest_NQR_line_MHz": 2.76}, "O12": {"Vzz_1e21_V_per_m2": 14.2, "asymmetry": 0.13, "isotope": "17O", "quadrupole_coupling_size_MHz": 8.82, "highest_NQR_line_MHz": 2.64}, "O13": {"Vzz_1e21_V_per_m2": 14.3, "asymmetry": 0.04, "isotope": "17O", "quadrupole_coupling_size_MHz": 8.88, "highest_NQR_line_MHz": 2.66}, "O14": {"Vzz_1e21_V_per_m2": 14.2, "asymmetry": 0.27, "isotope": "17O", "quadrupole_coupling_size_MHz": 8.78, "highest_NQR_line_MHz": 2.6}, "O15": {"Vzz_1e21_V_per_m2": 14.2, "asymmetry": 0.05, "isotope": "17O", "quadrupole_coupling_size_MHz": 8.77, "highest_NQR_line_MHz": 2.63}, "O16": {"Vzz_1e21_V_per_m2": 14.7, "asymmetry": 0.13, "isotope": "17O", "quadrupole_coupling_size_MHz": 9.08, "highest_NQR_line_MHz": 2.72}, "O17": {"Vzz_1e21_V_per_m2": 14.4, "asymmetry": 0.09, "isotope": "17O", "quadrupole_coupling_size_MHz": 8.93, "highest_NQR_line_MHz": 2.67}, "O18": {"Vzz_1e21_V_per_m2": 14.4, "asymmetry": 0.16, "isotope": "17O", "quadrupole_coupling_size_MHz": 8.93, "highest_NQR_line_MHz": 2.67}, "O19": {"Vzz_1e21_V_per_m2": 14.1, "asymmetry": 0.24, "isotope": "17O", "quadrupole_coupling_size_MHz": 8.7, "highest_NQR_line_MHz": 2.58}, "O20": {"Vzz_1e21_V_per_m2": 13.2, "asymmetry": 0.08, "isotope": "17O", "quadrupole_coupling_size_MHz": 8.15, "highest_NQR_line_MHz": 2.44}, "O21": {"Vzz_1e21_V_per_m2": 13.5, "asymmetry": 0.02, "isotope": "17O", "quadrupole_coupling_size_MHz": 8.34, "highest_NQR_line_MHz": 2.5}, "O22": {"Vzz_1e21_V_per_m2": 14.5, "asymmetry": 0.07, "isotope": "17O", "quadrupole_coupling_size_MHz": 8.95, "highest_NQR_line_MHz": 2.68}, "O23": {"Vzz_1e21_V_per_m2": 14.1, "asymmetry": 0.22, "isotope": "17O", "quadrupole_coupling_size_MHz": 8.7, "highest_NQR_line_MHz": 2.59}, "O24": {"Vzz_1e21_V_per_m2": 13.1, "asymmetry": 0.07, "isotope": "17O", "quadrupole_coupling_size_MHz": 8.11, "highest_NQR_line_MHz": 2.43}}}, "ground_state": {"method": "r²SCAN+U", "program": "dft", "energy_above_hull_meV_per_atom": 0, "magnetic_order": "ferromagnetic"}, "notes_on_the_results": {"notes": ["By Löwdin's projections, V1's d orbitals hold 3.12 electrons, and dxy + dx²−y² − (dxz + dyz)/2 − dz² is +0.49, with z along the axis of Vzz; V2's d orbitals hold 3.06 electrons, and dxy + dx²−y² − (dxz + dyz)/2 − dz² is +0.57, with z along the axis of Vzz; V3's d orbitals hold 3.11 electrons, and dxy + dx²−y² − (dxz + dyz)/2 − dz² is +0.44, with z along the axis of Vzz. These counts move charge from anions to cations, so they compare only between sites with like neighbours, and to about 0.03 electron. A positive imbalance makes Vzz more positive, but uneven p orbitals, which aren't counted, often outweigh it.", "Where the asymmetry is near 1, Vzz's sign and axis say little.", "The remaining notes are on the crystal's structure and ground state.", "The crystal's relaxation began in space group R3 with 34 atoms in the primitive cell, and didn't keep that symmetry.", "The electrons with a U may settle in several states, and this is the lowest that a search found in this cell."]}, "run_times": {"this_property": ["r²SCAN+U single point with electric field gradients (34 atoms, 192 k-points, spin-polarised): 4.3 min on 16 vCPUs (AMD EPYC).", "r²SCAN+U single point (34 atoms, 192 k-points, spin-polarised): 4.5 min on 16 vCPUs (AMD EPYC).", "Together these used 2.3 vCPU-hours."]}}